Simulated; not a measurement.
{"formula": "Y2MgAu3Al4", "space_group": "P-4m2", "property": "orbital make-up of the electronic states", "method": {"name": "r²SCAN, with Löwdin's projections of the states", "program": "our DFT code", "known_error": "In our tests on 61 crystals, our DFT code and VASP agreed within 0.05 eV on a centre and 1 point on a share nine times in ten, but another choice of orbitals often changes a share by 10 to 60% of itself, and typically moves a centre by 0.1 eV, or by 0.3 for an early metal's d and 0.7 for a metal's p."}, "notes": ["Our DFT code projects the states on free atoms' orbitals, made orthogonal by Löwdin's method, and our own script averages over energy, so counts and shares are approximate.", "A shell's centre is the mean energy of the middle 80% of its filled states, over all its element's atoms, and its marks are the means around their 10% and 90% points. Its count includes its share of the bonds, so a formally empty shell has one too.", "Energies are from the Fermi level, and states are counted down to −12 eV, or −17 for Y 4d and Al 3p. A shell may have gaps between its marks, so its centre is a mean and needn't be a level. Weight in a distant band can pull a mark far out, and the centre too.", "Densities of states are of both spins, and are converged to about 5%, except beside narrow peaks and in dips. Those at the Fermi level are averaged over about 0.1 eV, so beside a steep edge they take in its tail.", "The rest of the states lies in shells that aren't named, such as most elements' outer s, or in no orbital, as between the atoms. Most metals' empty p shells aren't projected on, so their neighbours' counts and shares take in part of that weight.", "The d shell of Y is wide enough to take in part of the neighbours' states, so its weight in the filled states and at the Fermi level can be too high.", "These states are calculated without spin–orbit coupling, which would split Au 5d."], "structure": {"cell": {"a": 4.213, "c": 11.155}, "sites": [["Y", "2g", 0, 0.5, 0.2562], ["Mg", "1a", 0, 0, 0], ["Au", "1b", 0.5, 0.5, 0], ["Au", "2g", 0, 0.5, 0.632], ["Al", "1c", 0.5, 0.5, 0.5], ["Al", "1d", 0, 0, 0.5], ["Al", "2g", 0, 0.5, 0.8525]], "relaxed_in": "r²SCAN", "starting_structure": "a calculated one from the Alexandria database"}, "values": {"filled_shells": {"Y 4d": {"electrons_per_atom": 2.1, "centre_eV": -2.1, "lower_mark_eV": -6.4, "upper_mark_eV": -0.3}, "Au 5d": {"electrons_per_atom": 9.6, "centre_eV": -5.6, "lower_mark_eV": -6.5, "upper_mark_eV": -4.4}, "Al 3p": {"electrons_per_atom": 2.6, "centre_eV": -2.97, "lower_mark_eV": -7.0, "upper_mark_eV": -0.5}}, "states_at_the_fermi_level_per_eV_per_atom": 0.42, "mean_states_per_eV_per_atom_in_ranges_from_the_fermi_level": {"−1.5 to 0 eV": 0.51, "−0.3 to 0 eV": 0.47, "0 to 0.3 eV": 0.38, "0 to 1.5 eV": 0.3}, "shares_at_the_fermi_level_percent": {"Al 3p": 41, "Y 4d": 38, "Au 5d": 6, "the rest": 16}, "states_at_the_fermi_level_per_eV_per_atom_of_its_element": {"Y 4d": 0.79, "Au 5d": 0.088, "Al 3p": 0.43}}, "ground_state": {"method": "r²SCAN", "program": "our DFT code", "energy_above_hull_meV_per_atom": 46, "magnetic_order": "none"}, "notes_on_the_results": {"notes": ["Within 1.5 eV of the Fermi level the density of states, per eV and atom and averaged over about 0.1 eV, is highest (0.57) at −0.70 eV. It stays above half of that from −2.23 to +0.88 eV, which reaches beyond those 1.5 eV. Within 1.5 eV of the Fermi level it is lowest (0.21) at +1.05 eV."]}, "run_times": {"this_property": ["Our DFT code, r²SCAN single point with density of states (10 atoms, 324 k-points, 1,536-point k-mesh for the density of states): 29 s on 16 vCPUs (AMD EPYC)."]}}